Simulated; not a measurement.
{"formula": "AgCl", "space_group": "Fm-3m", "property": "point defect", "of": {"defect": "Ag vacancy"}, "method": {"name": "HSE06 supercell at one k-point, with the atoms held where r²SCAN left them after a search in PBEsol, and corrected for its size", "program": "VASP 6.6.1, with our DFT code for the band gap and the permittivities, and pydefect 0.10.1 for the correction", "known_error": "This sort of defect wasn't checked systematically, but donors' levels deeper than 0.1 eV were 0.3 eV from measured ones on average, and anion vacancies' 0.5 eV; it binds localised holes less deeply than our study in r²SCAN, by up to 2 eV in the widest gaps."}, "notes": ["Charges from +1 to −1 were calculated, in a supercell of 54 atoms whose images lie 11.8 Å apart. There, at one mean-value k-point, away from Γ, VASP relaxed six defect structures with PBEsol, and then, with r²SCAN, the best at each charge that the defect held. A relaxation stops, often at its first step in the second functional, once it is predicted to gain under 4 meV more in the first or 8 meV in the second, and that gain is counted. One that runs out of steps may have up to 50 meV left. The size correction (after Kumagai and Oba) uses a static permittivity of 11.0.", "The remaining notes are on the crystal's structure and ground state.", "r²SCAN puts Cu's and Ag's filled d levels too high, so such a compound's gap is typically 1 to 2 eV too narrow, and can close."], "caution": "Some of these results are doubtful; see the notes after them.", "structure": {"cell": {"a": 5.545}, "sites": [["Ag", "4a", 0, 0, 0], ["Cl", "4b", 0.5, 0.5, 0.5]], "relaxed_in": "r²SCAN", "starting_structure": "a calculated one from the Materials Project"}, "values": {"host_band_gap_eV": 2.41, "stable_charges": [0, -1], "further_charges_may_be_stable": true, "transition_levels": [{"charges": "0/-1", "above_valence_band_eV": null, "below_conduction_band_eV": null}]}, "ground_state": {"method": "r²SCAN", "program": "our DFT code", "energy_above_hull_meV_per_atom": 0, "magnetic_order": "none"}, "notes_on_the_results": {"notes": ["The perfect crystal gains by a distortion that a defect or a carrier set off in another calculation, so it is probably unstable at 0 K, and these numbers are for the undistorted form.", "VASP then ran HSE06 on two of the defect's structures and on the perfect cell, with the atoms held. Those are the states that were stable in r²SCAN or might become so, and the hybrid hasn't tested any other charge. The valence-band top is the perfect cell's highest level, moved by r²SCAN's step from its k-point to the true top, and the gap of 2.4 eV is HSE06's by our DFT code.", "As the Fermi level rises through the gap, the defect's charge goes from 0 to −1. (0/−1) isn't settled: at a charge of 0, the study in r²SCAN, with self-interaction taken out, traps its hole, and the hybrid binds it less than that study does, and by under 0.6 eV if at all, on a structure from that study. It isn't known whether the defect can turn positive.", "Counting from the valence-band top, the study from r²SCAN's energies, in the same gap, has (0/−1) at 0.42 eV. That study's energy at a charge of 0 isn't plain r²SCAN's, whose self-interaction tends to spread a carrier. The trapped hole's energy is taken from its orbital, as calculated in the same structure without that carrier.", "At a charge of −1, its 6 nearest Cl (at first 2.77 Å away) move about 0.05 Å outwards.", "With self-interaction taken out, the study in r²SCAN traps a hole 0.42 eV from the valence-band top, at a charge of 0. Methods can differ by half an eV or more on such a carrier, even on one structure.", "These further numbers aren't settled. A state at a charge of 0 isn't counted, since a carrier is bound less than in r²SCAN with its self-interaction taken out. If it is counted, then by HSE06's own states, at 0 and −1, (0/−1) lies 0.10 eV above the valence-band top. The energy of so spread a hole depends on the cell. At its one k-point, the perfect crystal's highest filled level lies 0.01 eV below the valence-band top, and the hole gains up to 0.11 eV by exchange with itself.", "No starting structure put a second hole into the first one's distortion, so a state with two may lie lower than any here, which would deepen its level or add one.", "HSE06 often makes so wide a gap too narrow, by a few tenths of an eV or, in the widest, by over 2 eV, so levels may lie further from one edge or both than is given, and one just inside the true gap may be missed.", "The remaining notes are on the crystal's structure and ground state.", "The crystal's relaxation began in space group P2_1/m with 4 atoms in the primitive cell, and ended within 0.03 Å of the higher symmetry of space group Fm-3m.", "Only estimates put some other structures of this formula higher, so one may still be lower. They rest partly on a stored DFT result in VASP's r²SCAN+rVV10, shifted by a fit to the scale of our DFT code's r²SCAN, and partly on structures that a learned potential relaxed, and DFT didn't."]}, "run_times": {"this_property": ["Our DFT code, r²SCAN single point (2 atoms, 6×6×6 k-mesh): 3 s on 4 vCPUs (Intel Xeon).", "Our DFT code, HSE06 single point with band energies (2 atoms, 7×7×7 k-mesh, bands at 2 k-points): 11 s on 16 vCPUs (Intel Xeon).", "Our DFT code, r²SCAN single point with band energies (2 atoms, 432 k-points, bands at 4 k-points): 4 s on 4 vCPUs (Intel Xeon).", "Our DFT code, r²SCAN DFPT Γ-point phonons, permittivity and Born charges with their ground state (2 atoms, 6×6×6 k-mesh, further k-points of its own for the field's response): 10 s on 4 vCPUs (Intel Xeon).", "pydefect, finite-size charge corrections, 9 runs: 2 to 3 s each on 4 vCPUs, summing to 23 s.", "Its runs, timed or not, include those on the perfect crystal, and the semilocal search for the defect's structures."]}}